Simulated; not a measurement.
{"formula": "TiS2", "space_group": "R-3m", "property": "point defect", "of": {"defect": "interstitial Ti"}, "method": {"name": "r²SCAN+rVV10 supercell at one k-point, searched from several starting structures in PBEsol, corrected for its size, and set against HSE06's band edges", "program": "VASP 6.6.1, with our DFT code for the band edges and the permittivity, and pydefect 0.10.1 for the correction", "known_error": "This sort of defect wasn't checked systematically, but donors' levels deeper than 0.1 eV were 0.4 eV from measured ones on average, and anion vacancies' 0.6 eV; formation energies were 0.5 eV off for Schottky and Frenkel pairs, nearly all in halides, and a like calculation of neutral oxygen vacancies was 0.8 eV off."}, "notes": ["Charges from +4 to +2 were calculated, in a supercell of 48 atoms whose images lie 10.1 Å apart. There, at one mean-value k-point, away from Γ, VASP relaxed four defect structures with PBEsol, and then, with r²SCAN+rVV10, the best at each charge that the defect held. A relaxation stops, often at its first step in the second functional, once it is predicted to gain under 4 meV more in the first or 8 meV in the second, and that gain is counted. One that runs out of steps may have up to 50 meV left. The size correction (after Kumagai and Oba) uses a static permittivity of 6 to 130 by axis.", "Only the nearest neighbours are listed, so longer bonds may be left out."], "caution": "Some of these results are doubtful; see the notes after them.", "structure": {"cell": {"a": 3.41, "c": 18.91}, "sites": [["Ti", "3a", 0, 0, 0], ["S", "6c", 0, 0, 0.4076]], "relaxed_in": "r²SCAN+rVV10", "starting_structure": "a calculated one from the Materials Project"}, "values": {"host_band_gap_eV": 0.66, "stable_charges": [4, 3, 2, 1, 0], "further_charges_may_be_stable": true, "transition_levels": [{"charges": "+4/+3", "above_valence_band_eV": 0.59, "below_conduction_band_eV": 0.06, "kind": "shallow donor"}, {"charges": "+3/+2", "above_valence_band_eV": 0.62, "below_conduction_band_eV": 0.04, "kind": "shallow donor"}, {"charges": "+2/+1", "above_valence_band_eV": 0.64, "below_conduction_band_eV": 0.02, "kind": "shallow donor"}, {"charges": "+1/0", "above_valence_band_eV": 0.65, "below_conduction_band_eV": 0.0, "kind": "shallow donor"}], "opposite_growth": {"chemical_potentials_from_elements_at_0_K_eV": {"Ti": -4.11}, "in_equilibrium_with": ["solid TiS₃ from the Materials Project"], "adds_to_formation_energy_eV": 0.05}}, "ground_state": {"method": "r²SCAN+rVV10", "program": "our DFT code", "energy_above_hull_meV_per_atom": 27, "magnetic_order": "none"}, "notes_on_the_results": {"notes": ["Aligned by the mean electrostatic potential, HSE06's valence-band top lies 0.19 eV below r²SCAN+rVV10's, and its conduction-band bottom 0.31 eV above r²SCAN+rVV10's, whose gap is 0.16 eV with the supercell's settings. Unless it is said below, a deep level stays put while those edges move, so its depth changes by that edge's shift.", "The level (+4/+3) is shallow: no deeper state of its electron was found by a search that began in PBEsol, and a hydrogen-like model with a calculated band mass of 0.65 free-electron masses binds it by roughly 0.062 eV. The level (+3/+2) is shallow: no deeper state of its electron was found by a search that began in PBEsol, and a hydrogen-like model with a calculated band mass of 0.65 free-electron masses binds it by roughly 0.035 eV. The level (+2/+1) is shallow: no supercell had that charge, and a hydrogen-like model with a calculated band mass of 0.65 free-electron masses binds it by roughly 0.016 eV. The level (+1/0) is shallow: no supercell had that charge, and a hydrogen-like model with a calculated band mass of 0.65 free-electron masses binds it by under 0.01 eV.", "At a charge of +4, it has 6 S at 2.46 to 2.56 Å.", "From its element at 0 K, whatever else that would form, it costs 4.06 eV less.", "Where Ti has a partly filled d or f shell, its levels are less sure, since r²SCAN misplaces such a shell. No run was made at a charge of +1 and 0, so a deeper state there isn't ruled out. No run was made at a negative charge, since the search stops where PBEsol shows no level of the defect's own for more electrons, so such a state isn't ruled out.", "With the Fermi level less than 0.14 eV above the valence-band top its energy is below zero, so it would form until it had pushed the Fermi level back.", "The remaining notes are on the crystal's structure and ground state.", "The crystal's relaxation moved far from the starting structure.", "The crystal lies 27 meV per atom above another structure of this formula, one from the Materials Project in space group P-3m1.", "In r²SCAN+rVV10, a gap as narrow as this crystal's is often half the real one, or less."]}, "run_times": {"this_property": ["Our DFT code, r²SCAN single point, 2 runs (3 atoms): 5 s (196 k-points) and 6 s (722 k-points) on 4 vCPUs (AMD EPYC).", "Our DFT code, r²SCAN single point with band energies, 3 runs (3 atoms, 432 k-points): from 5 s (bands at 8 k-points) to 7 s (bands at 214 k-points) on 4 vCPUs (AMD EPYC), summing to 17 s.", "Our DFT code, HSE06 single point with band energies (3 atoms, 256 k-points, bands at 1 k-point): 15 s on 16 vCPUs (AMD EPYC).", "Our DFT code, HSE06 single point (3 atoms, 256 k-points): 9 s on 16 vCPUs (AMD EPYC).", "Our DFT code, r²SCAN DFPT Γ-point phonons, permittivity and Born charges with their ground state (3 atoms, 722 k-points, 3,136-point k-mesh for the density and further k-points of its own for the field's response): 26 s on 16 vCPUs (AMD EPYC).", "pydefect, finite-size charge corrections, 5 runs: 2 to 3 s each on 4 vCPUs (AMD EPYC), summing to 14 s.", "Its runs, timed or not, include those on the perfect crystal, and any on an element, but not those behind its hull of competing phases."]}}